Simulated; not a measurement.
{"formula": "Ba8Bi5S", "space_group": "I-4", "property": "Bader charges", "method": {"name": "r²SCAN+rVV10, with Bader's analysis of the density", "program": "our DFT code", "known_error": "In our tests on over 100 crystals, our DFT code's and VASP's mean charges of an element differed by 0.01 e in the median, and by about 0.3 e at most, in perchlorates, where our DFT code's match a calculation with all the electrons."}, "notes": ["A Bader charge is not an oxidation state: in a salt it's usually smaller, and in an alloy it also counts how the atoms share the space.", "Our own script averages the atoms' charges, and gives any maximum of the density on a bond between two like atoms of a non-metal or metalloid to those atoms.", "Electrons between the atoms, as in an electride, count as an atom's unless the density has a maximum there.", "The values leave out spin–orbit coupling."], "caution": "The crystal's structure or ground state is in some doubt; see the notes after the results.", "structure": {"cell": {"a": 10.419, "c": 10.521}, "sites": [["Ba", "8g", 0.0673, 0.1931, 0.2985], ["Ba", "8g", 0.0738, 0.3238, 0.9461], ["Bi", "2a", 0, 0, 0], ["Bi", "8g", 0.1248, 0.2499, 0.6236], ["S", "2c", 0, 0.5, 0.25]], "relaxed_in": "r²SCAN+rVV10", "starting_structure": "a calculated one from the Alexandria database"}, "values": {"mean_charges_e": {"Ba": 1.25, "Bi": -1.7, "S": -1.51}, "mean_basin_volumes_Å3": {"Ba": 31.0, "Bi": 56.4, "S": 41.2}}, "ground_state": {"method": "r²SCAN+rVV10", "program": "our DFT code", "energy_above_hull_meV_per_atom": 29, "magnetic_order": "none"}, "notes_on_the_results": {"notes": ["The remaining notes are on the crystal's structure and ground state.", "The ground state's Fermi level lies about 0.3 eV below a gap of about 1.0 eV, with 1 hole between them for every 14 atoms.", "Spin–orbit coupling takes the ground state's density of states at the Fermi level from 0.62 to 0.34 per eV per atom. So large a change may come from a sharp peak, and is then unreliable."]}, "run_times": {"this_property": ["Our DFT code, r²SCAN+rVV10 single point with Bader charges (14 atoms, 192 k-points): 36 s on 16 vCPUs (AMD EPYC)."]}}